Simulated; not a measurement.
{"formula": "CaGe2O5", "space_group": "C2/c", "property": "electric field gradients and quadrupole couplings", "method": {"name": "r²SCAN", "program": "dft", "known_error": "In our tests on 74 crystals, 83 quadrupole couplings of various elements lay typically 10% from the measured ones, and within 25% four times in five, though small ones can be far off."}, "notes": ["The gradients are for atoms at rest. Vzz is the tensor's principal value of largest size. A coupling is the size of eQVzz/h, for the isotope's tabulated quadrupole moment Q (Stone, IAEA, INDC(NDS)-0833, 2021). A site's number counts its element's sites in the structure's order.", "The remaining notes are on the crystal's structure and ground state.", "A measured crystal that otherwise matches it is reported with a distortion to a lower symmetry, which the calculated one lacks.", "The gap in r²SCAN is typically 20 to 30% too narrow, by our tests."], "caution": "Some of these results are doubtful; see the notes after them.", "structure": {"cell": {"a": 6.559, "b": 8.786, "c": 6.887, "beta": 113.22}, "sites": [["Ca", "4e", 0, 0.3291, 0.25], ["Ge", "4a", 0, 0, 0], ["Ge", "4e", 0, 0.685, 0.25], ["O", "4e", 0, 0.0689, 0.25], ["O", "8f", 0.1055, 0.2019, 0.6017], ["O", "8f", 0.1934, 0.44, 0.9266]], "relaxed_in": "r²SCAN", "starting_structure": "a calculated one from the Materials Project"}, "values": {"sites": {"Ca": {"Vzz_1e21_V_per_m2": 5.42, "asymmetry": 0.2, "isotope": "43Ca", "quadrupole_coupling_size_MHz": 5.35, "highest_NQR_line_MHz": 1.14}, "Ge1": {"Vzz_1e21_V_per_m2": -9.93, "asymmetry": 0.1, "isotope": "73Ge", "quadrupole_coupling_size_MHz": 47.1, "highest_NQR_line_MHz": 7.84}, "Ge2": {"Vzz_1e21_V_per_m2": -2.28, "asymmetry": 0.89, "isotope": "73Ge", "quadrupole_coupling_size_MHz": 10.8, "highest_NQR_line_MHz": 1.68}, "O1": {"Vzz_1e21_V_per_m2": 12.5, "asymmetry": 0.51, "Vzz_axis": "along c", "isotope": "17O", "quadrupole_coupling_size_MHz": 7.76, "highest_NQR_line_MHz": 2.23}, "O2": {"Vzz_1e21_V_per_m2": 9.74, "asymmetry": 0.41, "Vzz_axis": "at 20° to its shortest bond (to Ge)", "isotope": "17O", "quadrupole_coupling_size_MHz": 6.03, "highest_NQR_line_MHz": 1.75}, "O3": {"Vzz_1e21_V_per_m2": 10.7, "asymmetry": 0.35, "Vzz_axis": "at 14° to its shortest bond (to Ge)", "isotope": "17O", "quadrupole_coupling_size_MHz": 6.62, "highest_NQR_line_MHz": 1.94}}}, "ground_state": {"method": "r²SCAN", "program": "dft", "energy_above_hull_meV_per_atom": 0, "magnetic_order": "none"}, "notes_on_the_results": {"notes": ["By Löwdin's projections, O1's p orbital along the axis of Vzz holds 1.49 electrons, and the two across it 1.80 each on average; O2's p orbital along the axis of Vzz holds 1.52 electrons, and the two across it 1.77 each on average; O3's p orbital along the axis of Vzz holds 1.50 electrons, and the two across it 1.78 each on average. These counts move charge from anions to cations, so they compare only between sites with like neighbours, and to about 0.03 electron. They can explain a change of tens of percent in a gradient, but no smaller one.", "Where the asymmetry is near 1, Vzz's sign and axis say little."]}, "run_times": {"this_property": ["r²SCAN single point with electric field gradients (16 atoms, 245 k-points): 5 s on 16 vCPUs (AMD EPYC).", "r²SCAN single point (16 atoms, 245 k-points): 7 s on 16 vCPUs (AMD EPYC).", "Together these used 3.2 vCPU-minutes."]}}